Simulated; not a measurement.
{"formula": "Sb2O3", "space_group": "Pccn", "property": "Mössbauer parameters", "of": {"nucleus": "121Sb"}, "method": {"name": "r²SCAN", "program": "dft", "known_error": "In our tests its isomer shifts missed 16 measured ones by 0.5 mm/s on average, and its quadrupole couplings missed 83 measured ones of various elements, three of them Sb's, by 10% in the median."}, "notes": ["The parameters are for atoms at rest. Velocities are for the γ ray of 37.13 keV. The coupling is eQVzz, for the ground level's tabulated quadrupole moment Q of −543 mb (Stone, IAEA, INDC(NDS)-0833, 2021).", "The isomer shift is against InSb, from the density at the nucleus by a straight line that is fitted to the measured shifts of 16 sites. In our tests that line put InSb itself at +0.47 mm/s, and not at zero. How well it ranks similar crystals hasn't been tested.", "Spin–orbit coupling is left out, which can move the gradients at and beside Sb. In our tests it moved some heavy elements' by next to nothing, and Bi's in Bi₂Se₃ by over half.", "The remaining notes are on the crystal's structure and ground state.", "The gap in r²SCAN is typically 20 to 30% too narrow, by our tests."], "values": {"sites": {"Sb": {"isomer_shift_mm_per_s": -3.43, "quadrupole_coupling_mm_per_s": 16.57, "Vzz_1e21_V_per_m2": -37.8, "asymmetry": 0.36, "Vzz_axis": "at 52° to its shortest bond (to O)"}}}, "structure": {"cell": {"a": 5.029, "b": 12.519, "c": 5.438}, "sites": [["Sb", "8e", 0.0465, 0.1274, 0.1786], ["O", "4c", 0.25, 0.25, 0.0247], ["O", "8e", 0.152, 0.0592, 0.8567]], "relaxed_in": "r²SCAN", "starting_structure": "a measured one from the Crystallography Open Database"}, "ground_state": {"method": "r²SCAN", "program": "dft", "energy_above_hull_meV_per_atom": 0, "magnetic_order": "none"}, "notes_on_the_results": {"notes": ["By Löwdin's projections, Sb's valence shell holds 1.68 s and 1.93 p electrons, of which the p orbital along the axis of Vzz holds 0.88 electrons, and the two across it 0.53 each on average. These counts move charge from anions to cations, so they compare only between sites with like neighbours, and to about 0.03 electron. In our tests such counts followed large changes of a gradient, but not always those of about 10%. In a few test crystals an s electron was worth about −19 mm/s of shift, and a p electron +1."]}, "run_times": {"this_property": ["r²SCAN single point with electric field gradients (20 atoms, 120 k-points): 23 s on 4 vCPUs (AMD EPYC).", "r²SCAN single point (20 atoms, 120 k-points): 27 s on 4 vCPUs (AMD EPYC).", "Together these used 3.3 vCPU-minutes."]}}